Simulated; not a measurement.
{"title": "The residual resistivity of Cu (fcc) with As on sites of Cu, 2.9 for each 100 of all its sites", "composition, at.%": {"Cu": 97.1, "As": 2.9}, "the perfect crystal": "Cu (fcc), Fm-3m (225)", "series": ["The residual resistivity of Cu (fcc) with As on sites of Cu", "The residual resistivity of Cu (fcc) with defects, about 3 for each 100 of all the crystal's sites", "The residual resistivity of metals with As on sites of the host, about 3 for each 100 of all the crystal's sites"], "method": "The Kubo–Greenwood formula, summed by our own script on the levels and velocities of plane-wave PAW DFT in VASP 6.6.1, in r²SCAN, PBEsol and LDA, all on structures that PBEsol relaxed at 400 eV on 2×2×2 k-points. Each method has one self-consistent run on each cell, on 8 other inequivalent k-points, at 400 eV, with a Gaussian smearing of 0.1 eV and the PBE PAW datasets Cu and As. The runs have no spin, and no moments were tried. A periodic cell conducts perfectly by itself, so each one's conductivity, as a mean over directions, was summed with an added scattering rate η of 0.1 to 0.5 eV (a Lorentzian's half width), and fitted to 1/(ρ + aη) + cη. The result is the cells' mean ρ, and the extrapolation is our own. The atoms are at rest, so it leaves out phonons, as well as grain boundaries, surfaces, spin–orbit coupling and localisation beyond the cell.", "structures found by": "Three supercells of different shapes each had 208 Cu sites. In each, 6 random Cu atoms were replaced by As. Each cell was shaken and relaxed on the learned potential PET-MAD, and PBEsol then relaxed its atoms and its cell. The disorder is frozen in, and wasn't annealed. We didn't calculate whether the crystal would hold so much, or would hold it in this form, so a real film may instead have other defects, clusters or a second phase.", "our tests": "We compared about 680 of our results with about 3 defects for each 100 sites, in PBEsol, with the dilute limit by another method and program, which they needn't match exactly. In hosts with ample carriers, about 530 defects with no spin gave a median of 0.99 times that limit, with four fifths between 0.78 and 1.22 times, and all between 0.3 and 2.5. Another 70 weak scatterers, whose limit is under 5 µΩ·cm, gave 0.8 to 2.3 times, and 34 that were run with spin 0.2 to 1.9. In semimetals and other hosts with few carriers, 46 gave 0.1 to 3.3 times. That leaves out the cases that we call unresolved and ten whose guests lay in another place, and no larger amount was compared. The functionals share these errors, so their spread is no bound on them.", "lab check": "This method narrowly passed its lab check on crystals. r²SCAN (or PBEsol, for three with moments) was off by a factor of 1.32 on average, where our limit for passing is 1.35, against the measured residual resistivities of 21 crystals with 2 to 26% of vacancies or solutes. It gave 0.6 to 1.3 times the measured value, but 3.5 times for one nitride whose perfect crystal is unstable. It put in the right order all ten pairs that differ only in amount, and whose measured values differ by over 20%. None had interstitials or exchanged atoms, and none was of NiAl, TiN, Ru, Mo, Rh or Ir.", "results": {"r²SCAN": {"the residual resistivity, in µΩ·cm": 15.2, "the same from each cell alone, µΩ·cm": [17.5, 14.7, 13.5], "the same from η of 0.2 to 0.6 eV, µΩ·cm": 16.3, "the same for the perfect crystal, which should give zero, µΩ·cm": 0.0, "states at the Fermi level, per eV and atom": 0.28, "the perfect crystal's states there": 0.29}, "PBEsol": {"the residual resistivity, in µΩ·cm": 14.7, "the same from each cell alone, µΩ·cm": [16.7, 14.4, 13.1], "the same from η of 0.2 to 0.6 eV, µΩ·cm": 15.8, "the same for the perfect crystal, which should give zero, µΩ·cm": 0.0, "states at the Fermi level, per eV and atom": 0.29, "the perfect crystal's states there": 0.31}, "LDA": {"the residual resistivity, in µΩ·cm": 14.8, "the same from each cell alone, µΩ·cm": [16.7, 14.5, 13.2], "the same from η of 0.2 to 0.6 eV, µΩ·cm": 15.8, "the same for the perfect crystal, which should give zero, µΩ·cm": 0.0, "states at the Fermi level, per eV and atom": 0.29, "the perfect crystal's states there": 0.31}}, "the methods' range, as % of their mean": 3, "the resistivity over the number of defects for each 100 of all the sites, µΩ·cm": {"r²SCAN": 5.3, "PBEsol": 5.1, "LDA": 5.1}, "each element's rough share of the states at the Fermi level within the atoms' spheres, in r²SCAN, %": {"Cu": 97, "As": 3}, "the relaxed cells, in PBEsol": {"density, g/cm³": 9.27, "the perfect crystal's density, g/cm³": 9.37, "swelling over the perfect crystal with as many sites, % by volume (unsure by 0.5 points or more)": 1.6, "the largest principal strain of any cell against the perfect crystal, at equal volumes, % (unsure by up to 2 points)": 0.5, "rms move of the atoms from their sites, Å": 0.04, "shortest and typical distance from an atom of the first element to the nearest of the second, Å": {"As–As": [2.89, 3.99], "As–Cu": [2.43, 2.52], "Cu–Cu": [2.44, 2.5]}}, "the first cell": {"vectors, Å": [[3.588, -8.94, 8.921], [3.585, -7.156, -10.709], [12.549, 5.364, 0.003]], "atoms, Å": [["Cu", 16.14, -3.55, -8.92], ["Cu", 16.15, -5.38, -7.11], ["Cu", 16.13, -7.17, -5.34], ["Cu", 14.35, -10.69, -3.57], ["Cu", 16.14, -8.93, -3.56], ["Cu", 17.92, -7.15, -3.56], ["Cu", 14.37, -12.45, -1.76], ["Cu", 16.15, -10.7, -1.78], ["Cu", 17.93, -8.92, -1.78], ["Cu", 10.75, -5.36, -8.89], ["Cu", 12.53, -3.55, -8.91], ["Cu", 14.34, -1.76, -8.91], ["Cu", 9.01, -8.96, -7.1], ["Cu", 10.76, -7.17, -7.13], ["Cu", 12.53, -5.37, -7.1], ["Cu", 14.34, -3.56, -7.11], ["Cu", 8.97, -10.74, -5.34], ["Cu", 10.77, -8.96, -5.34], ["Cu", 12.54, -7.17, -5.34], ["Cu", 14.34, -5.38, -5.33], ["Cu", 16.13, -3.59, -5.34], ["Cu", 8.95, -12.49, -3.58], ["Cu", 10.76, -10.73, -3.57], ["Cu", 12.55, -8.94, -3.56], ["Cu", 14.34, -7.16, -3.56], ["Cu", 16.13, -5.38, -3.56], ["Cu", 8.89, -14.21, -1.78], ["Cu", 10.76, -12.47, -1.78], ["Cu", 12.56, -10.71, -1.77], ["Cu", 14.34, -8.93, -1.78], ["Cu", 16.14, -7.15, -1.78], ["Cu", 14.35, -10.7, 0.01], ["Cu", 16.13, -8.92, 0.0], ["Cu", 17.92, -7.14, 0.01], ["Cu", 5.36, -7.13, -8.91], ["Cu", 7.18, -5.28, -8.86], ["Cu", 8.99, -3.54, -8.9], ["Cu", 5.35, -8.96, -7.1], ["Cu", 7.18, -7.15, -7.11], ["Cu", 8.98, -5.36, -7.12], ["Cu", 10.76, -3.57, -7.12], ["Cu", 12.55, -1.78, -7.13], ["Cu", 14.33, 0.0, -7.15], ["Cu", 5.37, -10.75, -5.34], ["Cu", 7.17, -8.96, -5.33], ["Cu", 8.97, -7.16, -5.34], ["Cu", 10.76, -5.37, -5.34], ["Cu", 12.55, -3.59, -5.35], ["Cu", 14.34, -1.82, -5.37], ["Cu", 7.16, -10.73, -3.57], ["Cu", 8.97, -8.95, -3.57], ["Cu", 10.76, -7.16, -3.56], ["Cu", 12.54, -5.38, -3.56], ["Cu", 14.34, -3.61, -3.56], ["Cu", 7.15, -12.48, -1.78], ["Cu", 8.96, -10.72, -1.78], ["Cu", 10.76, -8.95, -1.78], ["Cu", 12.55, -7.16, -1.78], ["Cu", 14.34, -5.37, -1.78], ["Cu", 16.13, -3.58, -1.78], ["Cu", 7.16, -14.28, 0.01], ["Cu", 8.96, -12.48, 0.02], ["Cu", 10.76, -10.72, 0.01], ["Cu", 12.55, -8.94, 0.0], ["Cu", 14.34, -7.15, 0.0], ["Cu", 16.13, -5.36, 0.0], ["Cu", 12.56, -10.71, 1.79], ["Cu", 14.34, -8.93, 1.78], ["Cu", 16.12, -7.15, 1.78], ["Cu", 3.59, -7.16, -7.14], ["Cu", 5.38, -5.36, -7.14], ["Cu", 7.18, -3.55, -7.12], ["Cu", 5.39, -7.16, -5.35], ["Cu", 7.18, -5.37, -5.36], ["Cu", 8.97, -3.58, -5.35], ["Cu", 10.75, -1.79, -5.35], ["Cu", 12.52, 0.0, -5.38], ["Cu", 5.38, -8.95, -3.57], ["Cu", 7.19, -7.17, -3.57], ["Cu", 8.97, -5.38, -3.57], ["Cu", 10.75, -3.59, -3.57], ["Cu", 12.51, -1.83, -3.57], ["Cu", 5.37, -10.72, -1.78], ["Cu", 7.17, -8.95, -1.79], ["Cu", 8.97, -7.17, -1.79], ["Cu", 10.75, -5.38, -1.79], ["Cu", 12.54, -3.6, -1.79], ["Cu", 14.33, -1.83, -1.76], ["Cu", 7.17, -10.71, 0.01], ["Cu", 8.97, -8.94, 0.0], ["Cu", 10.76, -7.16, 0.0], ["Cu", 12.54, -5.37, 0.0], ["Cu", 14.34, -3.58, 0.0], ["Cu", 7.17, -12.51, 1.78], ["Cu", 8.97, -10.72, 1.79], ["Cu", 10.76, -8.94, 1.78], ["Cu", 12.55, -7.15, 1.78], ["Cu", 14.34, -5.36, 1.77], ["Cu", 16.13, -3.57, 1.78], ["Cu", 12.55, -8.94, 3.56], ["Cu", 14.34, -7.14, 3.55], ["Cu", 16.12, -5.35, 3.55], ["Cu", 3.61, -5.38, -5.4], ["Cu", 5.39, -3.59, -5.37], ["Cu", 7.19, -1.78, -5.36], ["Cu", 3.61, -7.19, -3.57], ["Cu", 5.41, -5.39, -3.58], ["Cu", 7.19, -3.6, -3.59], ["Cu", 8.96, -1.8, -3.58], ["Cu", 10.73, -0.01, -3.58], ["Cu", 12.51, 1.81, -3.59], ["Cu", 5.39, -7.17, -1.79], ["Cu", 7.19, -5.39, -1.79], ["Cu", 8.96, -3.6, -1.79], ["Cu", 10.75, -1.82, -1.79], ["Cu", 12.51, -0.03, -1.77], ["Cu", 5.38, -8.94, 0.0], ["Cu", 7.18, -7.17, 0.0], ["Cu", 8.97, -5.38, 0.0], ["Cu", 10.75, -3.6, 0.0], ["Cu", 12.54, -1.81, 0.0], ["Cu", 14.33, -0.03, 0.02], ["Cu", 5.37, -10.72, 1.78], ["Cu", 7.18, -8.94, 1.78], ["Cu", 8.97, -7.15, 1.78], ["Cu", 10.76, -5.36, 1.78], ["Cu", 12.55, -3.58, 1.78], ["Cu", 14.33, -1.81, 1.79], ["Cu", 7.17, -10.73, 3.54], ["Cu", 8.97, -8.94, 3.55], ["Cu", 10.77, -7.15, 3.54], ["Cu", 12.55, -5.35, 3.56], ["Cu", 14.34, -3.57, 3.56], ["Cu", 12.58, -7.14, 5.32], ["Cu", 14.34, -5.35, 5.34], ["Cu", 16.13, -3.56, 5.35], ["Cu", 17.91, -7.13, 3.52], ["Cu", 3.61, -3.63, -3.65], ["Cu", 5.42, -1.8, -3.62], ["Cu", 7.18, -0.02, -3.59], ["Cu", 3.61, -5.41, -1.77], ["Cu", 5.42, -3.64, -1.8], ["Cu", 7.19, -1.82, -1.79], ["Cu", 8.99, -0.03, -1.79], ["Cu", 10.77, 1.79, -1.8], ["Cu", 12.53, 3.6, -1.78], ["Cu", 3.58, -7.17, 0.0], ["Cu", 5.39, -5.4, 0.0], ["Cu", 7.18, -3.6, 0.0], ["Cu", 8.97, -1.82, 0.0], ["Cu", 10.74, -0.04, -0.01], ["Cu", 12.56, 1.78, -0.01], ["Cu", 5.38, -7.16, 1.78], ["Cu", 7.18, -5.39, 1.79], ["Cu", 8.96, -3.59, 1.78], ["Cu", 10.75, -1.83, 1.79], ["Cu", 12.55, -0.05, 1.79], ["Cu", 5.37, -8.93, 3.55], ["Cu", 7.18, -7.15, 3.56], ["Cu", 8.97, -5.36, 3.56], ["Cu", 10.76, -3.58, 3.56], ["Cu", 12.54, -1.8, 3.57], ["Cu", 14.33, -0.03, 3.58], ["Cu", 5.34, -10.7, 5.31], ["Cu", 7.17, -8.92, 5.31], ["Cu", 8.96, -7.14, 5.32], ["Cu", 10.77, -5.33, 5.33], ["Cu", 12.55, -3.56, 5.35], ["Cu", 14.34, -1.79, 5.36], ["Cu", 12.58, -5.32, 7.13], ["Cu", 14.34, -3.55, 7.14], ["Cu", 1.74, -3.6, -1.77], ["Cu", 5.37, -0.01, -1.8], ["Cu", 3.59, -3.65, -0.01], ["Cu", 5.4, -1.81, -0.01], ["Cu", 7.19, -0.03, 0.02], ["Cu", 8.96, 1.79, 0.0], ["Cu", 10.74, 3.61, -0.01], ["Cu", 3.59, -5.41, 1.79], ["Cu", 5.42, -3.63, 1.78], ["Cu", 7.19, -1.8, 1.78], ["Cu", 8.95, -0.03, 1.79], ["Cu", 3.58, -7.15, 3.57], ["Cu", 5.39, -5.38, 3.57], ["Cu", 7.18, -3.58, 3.57], ["Cu", 8.96, -1.8, 3.57], ["Cu", 10.75, -0.03, 3.6], ["Cu", 5.37, -7.14, 5.34], ["Cu", 7.18, -5.34, 5.33], ["Cu", 8.97, -3.56, 5.35], ["Cu", 10.76, -1.79, 5.36], ["Cu", 5.35, -8.9, 7.12], ["Cu", 7.16, -7.05, 7.08], ["Cu", 8.96, -5.3, 7.13], ["Cu", 1.78, -1.79, 0.0], ["Cu", 5.43, 1.89, 0.03], ["Cu", 1.78, -3.63, 1.79], ["Cu", 5.4, 0.01, 1.8], ["Cu", 3.59, -3.65, 3.63], ["Cu", 3.58, -5.38, 5.37], ["Cu", 3.57, -7.14, 7.14], ["Cu", 19.7, -10.72, -1.78], ["As", 14.32, -0.03, -3.58], ["As", 10.78, -7.14, 7.12], ["As", 3.58, -1.92, -1.91], ["As", 10.77, 1.79, 1.8], ["As", 3.57, 0.29, 0.0], ["As", 3.6, -1.92, 1.9]]}, "run_times": ["relaxations with the learned potential PET-MAD, and not DFT, 4 runs (208 atoms): 27 to 42 s each on 4 vCPUs (AMD EPYC, Intel Xeon).", "PBEsol relaxation, in VASP, 4 runs (208 atoms): 903 to 4,394 s each on 32 vCPUs (AMD EPYC, Intel Xeon).", "r²SCAN single point with optical matrix elements, in VASP, 6 runs (208 atoms): 2,275 to 6,194 s each on 32 vCPUs (AMD EPYC, Intel Xeon).", "PBEsol single point with optical matrix elements, in VASP, 6 runs (208 atoms): 2,152 to 4,374 s each on 32 vCPUs (AMD EPYC, Intel Xeon).", "LDA single point with optical matrix elements, in VASP, 6 runs (208 atoms): 1,958 to 2,743 s each on 32 vCPUs (AMD EPYC, Intel Xeon)."]}